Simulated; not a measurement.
{"formula": "Ti3VRu4", "space_group": "Pmmm", "property": "orbital make-up of the electronic states", "method": {"name": "r²SCAN, with Löwdin's projections of the states", "program": "our DFT code", "known_error": "In our tests on 61 crystals, our DFT code and VASP agreed within 0.05 eV on a centre and 1 point on a share nine times in ten, but another choice of orbitals often changes a share by 10 to 60% of itself, and typically moves a centre by 0.1 eV, or by 0.3 for an early metal's d and 0.7 for a metal's p."}, "notes": ["Our DFT code projects the states on free atoms' orbitals, made orthogonal by Löwdin's method, and our own script averages over energy, so counts and shares are approximate.", "A shell's centre is the mean energy of the middle 80% of its filled states, over all its element's atoms, and its marks are the means around their 10% and 90% points. Its count includes its share of the bonds, so a formally empty shell has one too.", "Energies are from the Fermi level, and states are counted down to −12 eV, or −17 for Ti 3d and V 3d. A shell may have gaps between its marks, so its centre is a mean and needn't be a level. Weight in a distant band can pull a mark far out, and the centre too.", "Densities of states are of both spins, and are converged to about 5%, except beside narrow peaks and in dips. Those at the Fermi level are averaged over about 0.1 eV, so beside a steep edge they take in its tail.", "The rest of the states lies in shells that aren't named, such as most elements' outer s, or in no orbital, as between the atoms. Most metals' empty p shells aren't projected on, so their neighbours' counts and shares take in part of that weight.", "The remaining notes are on the crystal's structure and ground state.", "r²SCAN can give a metal moments that are too large, or that the real one lacks, and can choose the wrong order."], "structure": {"cell": {"a": 3.053, "b": 4.307, "c": 8.616}, "sites": [["Ti", "1a", 0, 0, 0], ["Ti", "2r", 0, 0.5, 0.2542], ["V", "1c", 0, 0, 0.5], ["Ru", "1f", 0.5, 0.5, 0], ["Ru", "1h", 0.5, 0.5, 0.5], ["Ru", "2s", 0.5, 0, 0.2524]], "relaxed_in": "r²SCAN", "starting_structure": "a calculated one from the Alexandria database"}, "values": {"filled_shells": {"Ti 3d": {"electrons_per_atom": 2.8, "centre_eV": -2.89, "lower_mark_eV": -4.7, "upper_mark_eV": -1.1}, "V 3d": {"electrons_per_atom": 3.7, "centre_eV": -2.6, "lower_mark_eV": -4.7, "upper_mark_eV": -0.5}, "Ru 4d": {"electrons_per_atom": 7.4, "centre_eV": -3.22, "lower_mark_eV": -4.8, "upper_mark_eV": -1.6}}, "states_at_the_fermi_level_per_eV_per_atom": 0.35, "mean_states_per_eV_per_atom_in_ranges_from_the_fermi_level": {"−1.5 to 0 eV": 0.49, "−0.3 to 0 eV": 0.35, "0 to 0.3 eV": 0.34, "0 to 1.5 eV": 1.45}, "shares_at_the_fermi_level_percent": {"V 3d": 37, "Ru 4d": 27, "Ti 3d": 22, "the rest": 14}, "states_at_the_fermi_level_per_eV_per_atom_of_its_element": {"Ti 3d": 0.2, "V 3d": 1.04, "Ru 4d": 0.19}}, "ground_state": {"method": "r²SCAN", "program": "our DFT code", "energy_above_hull_meV_per_atom": 11, "magnetic_order": "antiferromagnetic"}, "notes_on_the_results": {"notes": ["Within 1.5 eV of the Fermi level the density of states, per eV and atom and averaged over about 0.1 eV, is highest (2.28) at +1.05 eV. Within 1.5 eV of the Fermi level it is lowest (0.31) at −0.45 eV."]}, "run_times": {"this_property": ["Our DFT code, r²SCAN single point with density of states (16 atoms, 300 k-points, 1,701-point k-mesh for the density of states, spin-polarised): 1.7 min on 16 vCPUs (AMD EPYC)."]}}